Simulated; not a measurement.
{"formula": "Ge2VSe4", "space_group": "R-3m", "property": "magnetic ground state among collinear orders", "method": {"name": "r²SCAN+rVV10", "program": "dft", "known_error": "On metals of V to Ni other than oxides and halides in our tests, it told rightly whether a magnet has a net moment or is an antiferromagnet in 82 of 96, made strong magnets' net moments 14% too large on average, and gave moments to 13 of 22 that have no magnetic order. Its competing phases and elements may have used any of our builds. Put on one zero, their energies agreed within 0.13 meV per atom in nine of ten, but about one magnetic run in fifty ended in another state."}, "notes": ["The moments are spins alone, and a site's is that within a sphere whose radius is about 0.4 of its atom's shortest bond.", "A label such as Se2 counts that element's sites, in the structure's order.", "Plain r²SCAN's moments in the antiferromagnetic metals that we tested were about right where the measured ones are large, but 1 to 2 μB too high where those are about 2 μB or less. Plain r²SCAN also gives moments, small or large, to many metals that have no magnetic order.", "Without a U, r²SCAN+rVV10 can turn an insulating sulfide or selenide with moments into a metal, as r²SCAN did GaV₄S₈ in our tests, though most such metals had no gap in HSE06 either."], "caution": "Some of these results are doubtful; see the notes after them.", "structure": {"cell": {"a": 3.657, "c": 39.89}, "sites": [["Ge", "6c", 0, 0, 0.241], ["V", "3a", 0, 0, 0], ["Se", "6c", 0, 0, 0.1273], ["Se", "6c", 0, 0, 0.3695]], "relaxed_in": "r²SCAN+rVV10", "starting_structure": "a calculated one from the Alexandria database"}, "values": {"magnetic_order": "antiferromagnetic", "kind_of_order_is_decided_in_this_method": true, "net_moment_μB_per_formula_unit": 0.0, "site_moments_μB": {"V": [1.77, -1.77], "Se2": [0.11, -0.11]}, "list_of_orders": [{"order": "the ground state's order (spins opposed in none of the V–V pairs at 3.63 Å, none at 3.67 Å and all at 13.46 Å)", "energy_meV_per_magnetic_atom": -4.3}, {"order": "parallel spins", "energy_meV_per_magnetic_atom": 0}, {"order": "spins opposed in none of the V–V pairs at 3.63 Å, all at 3.67 Å and none at 13.46 Å", "energy_meV_per_magnetic_atom": 14.3}, {"order": "spins opposed in all of the V–V pairs at 3.63 Å, half at 3.67 Å and none at 13.46 Å", "energy_meV_per_magnetic_atom": 24}]}, "ground_state": {"method": "r²SCAN+rVV10", "program": "dft", "energy_above_hull_meV_per_atom": 41}, "notes_on_the_results": {"notes": ["By their coarse meshes of k-points, the list's energies can be several meV off.", "Spins are parallel out to 13.18 Å, and opposed in all of the V–V pairs at 13.46 Å and in all at 13.95 Å. The spins form alternating (001) layers, 13.3 Å apart.", "This is the lowest state found from 15 collinear starts. The list's distances and energies, per V, are from rougher runs with fewer k-points, on one structure close to the final one. With the two compared states relaxed and with the full k-points, this state lies 4.8 meV per V below parallel spins.", "The starting structure's symmetry leaves electrons in a partly filled degenerate level, so strains that split it were tried too, and led to this state. Parallel spins weren't found with the same distortion, so the small difference between the two may hold more than a coupling of the spins.", "A distortion to a lower symmetry strains the crystal by up to 0.8% and shifts atoms by up to 0.03 Å, which is averaged out in the structure that is given."]}}